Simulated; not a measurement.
{"formula": "SrPb2O2Se", "space_group": "P2_1/m", "property": "lattice thermal conductivity", "of": {"temperature_K": 600}, "method": {"name": "the phonons' Boltzmann equation with three-phonon, four-phonon and isotope scattering, and wave-like tunnelling between branches, on forces from r²SCAN", "program": "The DFT code, phono3py 4.13 and FourPhonon 1.3, with our own scripts for the force constants", "known_error": "In our test of r²SCAN near 300 K on 7 crystals with such strongly damped phonons, it was typically a factor of 1.4 from the measured value, and mostly too low."}, "notes": ["The crystal is taken as perfectly ordered, and any mixing of its elements on one kind of site, as in a solid solution, would usually lower the conductivity, and greatly if their masses differ widely.", "The conductivity is a mean over directions, for the perfect lattice as it is at 0 K, whether or not that survives to this temperature.", "The force constants were fitted to the forces in 118 randomly displaced supercells, with Born charges found by perturbation theory with r²SCAN.", "The strongest bonds set the cubic forces' share, which says little of a loosely held atom.", "The carriers' medians are weighted by the heat that each mode carries, and that of the free path needn't be the product of the other two. These medians follow whichever modes still carry the heat, so more scattering can raise them.", "The carriers' speed along a direction is only its part that way, and the figures that name no direction are of the mean.", "Branches are counted from the lowest at each wavevector.", "The phonons' mesh has 729 wavevectors, and a listed mode's share of the heat is that of all its equivalent wavevectors together. The modes nearest Γ also stand for the longer waves that the mesh misses, so their shares, and those of the lowest frequencies, depend on the mesh. The four-phonon rates are sampled at random, so the lifetime and share of a mode that is scattered mostly that way can be far off.", "Tunnelling between branches is in the conductivity, and is left out of the shares of the heat and of the medians.", "An element's sites are numbered in the order in which the structure lists them.", "Wavevectors q are in the reciprocal axes of the conventional cell.", "The vibrations are calculated without spin–orbit coupling, which can shift them with such heavy atoms.", "The remaining notes are on the crystal's structure and ground state.", "The gap in r²SCAN is typically 20 to 30% too narrow, by our tests.", "With spin–orbit coupling a gap in r²SCAN is usually too narrow, so it needn't be nearer the real one than the gap without."], "caution": "Some of these results are doubtful; see the notes after them.", "values": {"conductivity_W_per_m_K": 0.72, "conductivity_by_axis_W_per_m_K": {"a": 0.46, "b": 1.1, "c": 0.52}, "principal_conductivities_W_per_m_K": [0.45, 0.57, 1.1], "isotopically_pure_conductivity_W_per_m_K": 0.72, "conductivity_in_100_nm_grains_W_per_m_K": 0.66, "conductivity_by_axis_within_one_100_nm_grain_W_per_m_K": {"a": 0.4, "b": 1.1, "c": 0.47}, "frequency_below_which_heat_is_carried_in_100_nm_grains_cm-1": {"50%": 46, "90%": 454}, "percent_of_heat_by_the_lowest_three_branches_in_100_nm_grains": 49, "lattice_thermal_diffusivity_mm2_per_s": 0.42, "isochoric_heat_capacity_MJ_per_m3_K": 1.71, "heat_carriers": {"median_free_path_nm": 2.8, "median_speed_km_per_s": 1.6, "median_lifetime_ps": 2.8, "percent_of_heat_capacity_that_carries_half_the_heat": 2.7}, "heat_carriers_along_the_best_direction": {"median_speed_km_per_s": 1.5, "median_lifetime_ps": 1.4, "percent_of_heat_capacity_that_carries_half_the_heat": 4.7}, "heat_carriers_along_the_worst_direction": {"median_speed_km_per_s": 0.93, "median_lifetime_ps": 4.6, "percent_of_heat_capacity_that_carries_half_the_heat": 0.57}, "frequency_below_which_heat_is_carried_cm-1": {"50%": 35, "90%": 445}, "percent_of_heat_by_frequency_cm-1": {"0 to 50": 57, "50 to 100": 12, "100 to 150": 4, "150 to 200": 2, "200 to 250": 1, "250 to 300": 4, "300 to 350": 4, "350 to 400": 2, "400 to 450": 5, "450 to 500": 8, "over 500": 2}, "percent_of_heat_by_branch": {"1": 15, "2": 21, "3": 18, "4": 2, "5": 1, "6": 1, "7 to 36": 41}, "modes_that_carry_the_most_heat": [{"branch": 3, "at": "q = (0, 1/9, 0)", "equivalent_wavevectors": 2, "frequency_cm-1": 21, "speed_km_per_s": 3.2, "lifetime_ps": 12, "percent_of_heat": 1.9}, {"branch": 2, "at": "q = (0, 1/9, 0)", "equivalent_wavevectors": 2, "frequency_cm-1": 11, "speed_km_per_s": 1.7, "lifetime_ps": 40, "percent_of_heat": 1.9}, {"branch": 3, "at": "q = (0, 0, 1/9)", "equivalent_wavevectors": 2, "frequency_cm-1": 14, "speed_km_per_s": 2.5, "lifetime_ps": 24, "percent_of_heat": 1.9}, {"branch": 1, "at": "q = (0, 0, 1/9)", "equivalent_wavevectors": 2, "frequency_cm-1": 8, "speed_km_per_s": 2.0, "lifetime_ps": 36, "percent_of_heat": 1.7}, {"branch": 3, "at": "q = (1/9, 1/9, 0)", "equivalent_wavevectors": 4, "frequency_cm-1": 25, "speed_km_per_s": 2.9, "lifetime_ps": 8.4, "percent_of_heat": 1.7}, {"branch": 2, "at": "q = (1/9, 0, 0)", "equivalent_wavevectors": 2, "frequency_cm-1": 9, "speed_km_per_s": 1.6, "lifetime_ps": 53, "percent_of_heat": 1.7}, {"branch": 3, "at": "q = (0, 1/9, 1/9)", "equivalent_wavevectors": 4, "frequency_cm-1": 25, "speed_km_per_s": 2.9, "lifetime_ps": 7.6, "percent_of_heat": 1.5}, {"branch": 2, "at": "q = (0, 1/9, 1/9)", "equivalent_wavevectors": 4, "frequency_cm-1": 14, "speed_km_per_s": 1.6, "lifetime_ps": 22, "percent_of_heat": 1.3}], "heat_capacity_weighted_anharmonic_linewidth_percent_of_frequency": 6.6, "cubic_forces_at_classical_thermal_displacements_percent_of_harmonic": 29, "four_phonon_percent_of_heat_carrying_phonons_scattering": 21, "tunnelling_percent_of_conductivity": 24}, "structure": {"cell": {"a": 7.047, "b": 6.002, "c": 7.067, "beta": 109.11}, "sites": [["Sr", "2e", 0.1679, 0.25, 0.4565], ["Pb", "2e", 0.0772, 0.25, 0.9215], ["Pb", "2e", 0.6306, 0.25, 0.1487], ["O", "4f", 0.1304, 0.5039, 0.7206], ["Se", "2e", 0.6571, 0.25, 0.7298]], "relaxed_in": "r²SCAN", "starting_structure": "a calculated one from the Alexandria database"}, "ground_state": {"method": "r²SCAN", "program": "dft", "energy_above_hull_meV_per_atom": 0, "magnetic_order": "none"}, "notes_on_the_results": {"notes": ["The direction of the lowest principal value lies 19° from a.", "The conductivity would be 23% higher without four-phonon scattering, and 1% lower in the relaxation-time approximation.", "Our own correction for the longest sound waves, which phono3py's mesh samples poorly, gives 8% of the conductivity.", "The grains' walls are taken to scatter every phonon. The conductivity in grains includes 0.17 W/(m K) of tunnelling, which was calculated again with the walls' scattering added to the modes' widths. The values by axis within one grain include tunnelling.", "Tunnelling isn't calculated again for the mean values without four-phonon scattering and with one isotope of each element, but is held at 0.17 W/(m K).", "By the fitted force constants, the lowest optical mode at Γ is 47 cm⁻¹, moving the atoms mostly along c, with 83% of its kinetic energy on Pb (81% on Pb2) and 14% on Se; and the lowest mode of the waves that double the cell, at q = (1/2, 0, 0), is 18 cm⁻¹, moving the atoms mostly along c, with 76% of its kinetic energy on Pb (41% on Pb2 and 35% on Pb1) and 12% on Sr. Under 40 cm⁻¹ the fit can be off by tens of cm⁻¹, and can hide a weak instability. A mode can be low because its atoms are heavy, so these shares needn't show which atom is held most loosely.", "At 600 K its phonons are strongly damped. Heat then also shifts their frequencies, which is left out, and can change the value by a third or more.", "A separate calculation of its harmonic spectrum, by frozen waves, found no imaginary mode at its own wavevectors."]}, "run_times": {"this_property": ["Drawing of randomly displaced supercells: 1 s on 4 vCPUs (AMD EPYC).", "r²SCAN single point, 52 runs: from 7 s (60 atoms, 4 k-points) to 26 s (60 atoms, 9 k-points) on 16 vCPUs, summing to 12 min.", "r²SCAN single point, 70 runs: from 20 s (36 atoms, 4 k-points) to 72 s (36 atoms, 2×2×2 k-mesh) on 4 vCPUs (Intel Xeon), summing to 45 min.", "r²SCAN DFPT permittivity and Born charges with their ground state (12 atoms, 60 k-points, 144-point k-mesh for the density and further k-points of its own for the field's response): 85 s on 16 vCPUs (Intel Xeon).", "phono3py and FourPhonon, phonon Boltzmann transport with three-phonon scattering and randomly sampled four-phonon processes, after a fit of force constants to given forces (12 atoms, 729 three-phonon q-points): 8.4 min on 16 vCPUs (AMD EPYC).", "Together these used 8.9 vCPU-hours."]}}